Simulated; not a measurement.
{"formula": "Sc4AgS2", "space_group": "Cmcm", "property": "electric field gradients and quadrupole couplings", "method": {"name": "r²SCAN", "program": "dft", "known_error": "In our tests on 74 crystals, 83 quadrupole couplings of various elements lay typically 10% from the measured ones, and within 25% four times in five, though small ones can be far off."}, "notes": ["The gradients are for atoms at rest. Vzz is the tensor's principal value of largest size. A coupling is the size of eQVzz/h, for the isotope's tabulated quadrupole moment Q (Stone, IAEA, INDC(NDS)-0833, 2021). A site's number counts its element's sites in the structure's order."], "caution": "Some of these results are doubtful; see the notes after them.", "structure": {"cell": {"a": 3.64, "b": 12.046, "c": 12.709}, "sites": [["Sc", "4a", 0, 0, 0], ["Sc", "4c", 0, 0.4311, 0.25], ["Sc", "8f", 0, 0.2708, 0.62], ["Ag", "4c", 0, 0.1091, 0.25], ["S", "8f", 0, 0.3637, 0.0591]], "relaxed_in": "r²SCAN", "starting_structure": "a calculated one from the Alexandria database"}, "values": {"sites": {"Sc1": {"Vzz_1e21_V_per_m2": 0.77, "asymmetry": 0.24, "Vzz_axis": "at 83° to its shortest bond (to S)", "isotope": "45Sc", "quadrupole_coupling_size_MHz": 4.09, "highest_NQR_line_MHz": 0.871}, "Sc2": {"Vzz_1e21_V_per_m2": 0.41, "asymmetry": 0.46, "Vzz_axis": "along b", "isotope": "45Sc", "quadrupole_coupling_size_MHz": 2.17, "highest_NQR_line_MHz": 0.454}, "Sc3": {"Vzz_1e21_V_per_m2": -1.41, "asymmetry": 0.07, "Vzz_axis": "at 41° to its shortest bond (to S)", "isotope": "45Sc", "quadrupole_coupling_size_MHz": 7.48, "highest_NQR_line_MHz": 1.6}, "Ag": {"Vzz_1e21_V_per_m2": -8.34, "asymmetry": 0.38}, "S": {"Vzz_1e21_V_per_m2": 0.33, "asymmetry": 0.98, "isotope": "33S", "quadrupole_coupling_size_MHz": 0.555, "highest_NQR_line_MHz": 0.318}}}, "ground_state": {"method": "r²SCAN", "program": "dft", "energy_above_hull_meV_per_atom": 7, "magnetic_order": "none"}, "notes_on_the_results": {"notes": ["At Ag and S, a coarser mesh of k-points may change the gradient by up to a quarter, or by 0.04 × 10²¹ V/m² where it is small.", "Where the asymmetry is near 1, Vzz's sign and axis say little."]}, "run_times": {"this_property": ["r²SCAN single point with electric field gradients, 2 runs (14 atoms): 10 s (324 k-points) and 20 s (720 k-points) on 16 vCPUs (AMD EPYC)."]}}